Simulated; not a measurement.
{"material": "amorphous SiO₂/largely crystalline HfO₂ with an oxide layer of 75% Po and 25% Ta", "family": "dipole layers between amorphous silica and largely crystalline hafnia", "design": {"dopant": "Po", "codopant": "Ta", "share": 25}, "added_cations_1e14_per_cm2": {"Po": 5.44, "Ta": 1.81}, "method": "Learned potentials made this structure. NEP89 quenched the two films, and PET-MAD relaxed them, and then, with every mass set to 25 u, melted the middle of the stack at 5000 K, held it at 3200 K for 4.5 ps, cooled it to 1400 K in 9 ps and then to 100 K, and relaxed it. r²SCAN at 500 eV (PAW, Γ point, dipole correction) then relaxed it for up to 12 steps, towards 0.12 eV/Å. Atoms tagged 0 stayed where the potentials put them, and those tagged 2 moved as one body. The undoped stacks' and crystalline oxides' values were calculated beforehand in the DFT code, with the same PAW files. A threshold shift is the vacuum step of a blank, which is the same stack with a layer of HfO₂, less this stack's.", "check_against_measurements": "This method missed its check: for six elements, differences between mean shifts were 0.32 V off, where 0.25 was allowed and predicting no change gives 0.44. That supports a large change's direction, and not its size. The other quantities are unchecked. No measured shift was compared for Po.", "limits": "There is no silicon channel, gate metal or fixed charge, and the layer was put at the interface by hand. The potentials have no explicit long-range electrostatics. PET-MAD's energies favour large dipoles more than r²SCAN's do, so it probably exaggerates differences between layers. The slab's free faces can set its gap. The melt's height is fixed by an assumed volume for each oxide, which the added thickness mostly repeats.", "note": "This is one small glass. Its step scatters from glass to glass by 0.6 to 1.2 V, depending on the layer, so only the mean of many is a prediction. A state's shares are as the DFT code divides it among the atoms, and another division would give other shares.", "zero_of_the_shifts": "The blank only adds HfO₂ to HfO₂, which should shift nothing, yet its vacuum step lies 0.26 ± 0.05 V from that of the stack with no layer, for an unknown cause. So the zero of these shifts is unsure by about that much, and those from the blank were mostly more negative than the measured ones.", "threshold_shift_of_all_cells_V": {"mean": -0.857, "standard_error": 0.063, "cells": 126, "mean_from_the_stack_with_no_layer": -0.587}, "r2SCAN": {"vacuum_step_hafnia_less_silica_eV": -0.671, "slab_gap_eV": 2.177, "highest_filled_state_shares": {"O": 0.93, "Si": 0.0, "Hf": 0.05, "Po": 0.03, "Ta": 0.0}, "lowest_empty_state_shares": {"O": 0.48, "Si": 0.03, "Hf": 0.0, "Po": 0.48, "Ta": 0.0}, "threshold_shift_V": -1.273, "largest_force_left_eV_per_angstrom": 0.311, "dopants": {"Po": {"effective_coordination_number": 3.71, "oxygen_bond_angstrom": 2.072, "share_of_its_oxygens_on_Si": 0.48, "share_of_its_oxygens_on_Hf": 0.29}, "Ta": {"effective_coordination_number": 4.75, "oxygen_bond_angstrom": 1.935, "share_of_its_oxygens_on_Si": 0.2, "share_of_its_oxygens_on_Hf": 0.5}}, "Si_O_Si_bridges": 41, "oxygens_on_one_Si": 14, "O_O_bonds": 0}, "structure_from_the_learned_potentials": {"cell_angstrom": [10.5, 10.5, 30.0], "elements": "O O O O O Si Si O Si Si Si Si O O O O O O Si O O O Si O Si Si O Si Si O O O O O O Si O O O O Si O O O O Si Si Si O O O Si Si Si O O O O O O O Si O O O Si O O Si Si O O Hf Hf O Hf Hf O Hf O O O O O Hf O O O O Hf O O Hf Hf Hf Hf Hf O Hf O O Hf Hf O O O O O O O O Hf O O Hf O Hf O O O O O Hf O O Hf O O O O O Hf O O O O Hf O Hf O O O Hf O Po O O Po O Po O O O Po O O Po O O O Po Ta O O Ta O O O O", "tags": "1110001010101101001111000100110001011100111010110101001111011100011100002121211222111211111221211111222121112222222222212111111221222111211212221111111111111111111111111", "positions_angstrom": [[7.652, 0.279, 10.368], [1.25, 7.832, 9.908], [1.07, 7.733, 15.405], [3.056, 2.138, 5.451], [9.836, 2.84, 7.744], [6.588, 8.017, 8.701], [2.606, 7.823, 14.994], [6.633, 6.939, 7.497], [2.788, 8.202, 9.506], [5.746, 5.693, 7.009], [4.652, 3.07, 11.489], [9.728, 3.36, 6.19], [9.938, 9.632, 10.416], [6.673, 0.928, 12.779], [7.892, 8.933, 8.546], [4.653, 0.585, 14.445], [4.562, 0.267, 6.619], [6.863, 2.815, 7.684], [5.264, 5.134, 13.533], [0.7, 3.158, 12.042], [8.506, 9.746, 12.779], [6.58, 7.271, 10.134], [1.737, 2.535, 6.285], [1.404, 1.349, 7.361], [3.181, 6.99, 6.864], [0.513, 6.38, 10.087], [0.522, 5.616, 8.693], [4.098, 9.515, 7.485], [7.987, 0.552, 11.942], [4.961, 9.357, 12.564], [2.936, 9.624, 8.637], [5.341, 8.984, 8.374], [10.031, 4.957, 6.315], [9.058, 1.764, 11.996], [1.696, 6.51, 6.463], [9.986, 2.724, 11.051], [3.623, 8.05, 10.87], [3.492, 8.995, 15.682], [3.284, 7.019, 8.499], [5.412, 4.876, 8.37], [4.319, 10.369, 15.836], [0.277, 1.896, 9.884], [4.3, 4.23, 14.41], [1.871, 3.975, 7.054], [4.368, 1.576, 12.054], [6.883, 3.196, 6.089], [1.821, 4.322, 12.116], [5.142, 0.437, 12.932], [3.531, 8.483, 6.362], [1.761, 4.703, 13.691], [0.426, 2.668, 5.329], [4.089, 7.984, 12.414], [5.512, 3.273, 8.484], [0.095, 1.511, 8.317], [9.482, 6.778, 10.544], [5.678, 4.11, 12.289], [1.31, 5.598, 11.246], [1.16, 2.038, 18.541], [6.562, 4.777, 5.96], [3.596, 1.024, 16.742], [9.047, 6.458, 14.788], [8.736, 10.017, 9.394], [9.449, 0.382, 8.219], [4.343, 6.039, 6.284], [8.344, 2.953, 5.482], [7.514, 6.816, 14.362], [5.378, 2.901, 10.043], [4.832, 6.568, 12.832], [0.892, 5.282, 7.155], [4.426, 1.811, 6.242], [4.299, 2.592, 7.665], [5.72, 2.302, 5.394], [7.375, 1.825, 24.241], [0.505, 2.796, 20.476], [2.122, 0.681, 24.66], [0.352, 8.548, 20.542], [3.874, 1.831, 24.24], [5.63, 9.043, 20.998], [8.726, 0.259, 18.989], [2.119, 5.935, 24.668], [0.372, 3.084, 22.662], [9.122, 8.374, 24.61], [9.081, 0.993, 17.219], [5.852, 5.902, 17.268], [3.951, 2.15, 20.763], [5.627, 0.681, 24.664], [0.521, 5.079, 15.979], [5.871, 3.046, 16.727], [2.036, 4.33, 20.925], [7.274, 2.796, 20.577], [9.18, 1.772, 20.298], [0.37, 5.61, 22.853], [3.87, 7.085, 24.238], [6.223, 8.096, 17.385], [9.123, 9.742, 23.131], [5.237, 5.198, 19.25], [7.42, 8.165, 20.574], [5.844, 4.327, 20.995], [9.019, 5.517, 19.285], [8.424, 3.687, 15.741], [9.12, 5.933, 24.671], [0.371, 1.828, 24.241], [5.623, 9.746, 23.135], [2.022, 1.663, 21.002], [5.622, 5.937, 24.667], [1.164, 10.491, 16.3], [7.51, 9.026, 18.688], [2.18, 9.487, 21.031], [7.374, 0.36, 22.843], [5.621, 3.123, 24.615], [9.123, 3.119, 24.623], [2.121, 9.748, 23.132], [2.119, 8.376, 24.604], [0.371, 8.336, 22.651], [7.373, 7.082, 24.24], [0.371, 0.363, 22.845], [9.122, 4.492, 23.148], [7.381, 3.082, 22.662], [5.618, 8.377, 24.61], [3.334, 6.453, 15.487], [3.873, 8.337, 22.652], [8.481, 6.003, 17.292], [1.887, 5.534, 19.298], [4.608, 8.228, 18.491], [0.113, 9.845, 19.022], [5.273, 1.505, 17.998], [0.2, 4.375, 19.123], [7.377, 8.332, 22.654], [3.871, 5.609, 22.855], [0.254, 6.705, 18.192], [3.875, 0.363, 22.848], [5.622, 4.497, 23.145], [2.124, 3.122, 24.615], [5.778, 1.641, 21.271], [8.906, 4.285, 20.985], [0.284, 2.298, 15.073], [0.37, 7.084, 24.237], [3.976, 6.273, 20.234], [3.814, 8.305, 20.367], [9.121, 0.676, 24.661], [8.958, 9.583, 20.959], [7.374, 5.609, 22.854], [2.119, 4.495, 23.144], [3.874, 3.085, 22.658], [10.295, 8.862, 12.323], [4.606, 3.146, 19.082], [5.66, 10.096, 16.75], [7.761, 5.775, 11.041], [6.775, 7.838, 15.351], [9.898, 0.356, 15.486], [9.343, 8.74, 16.469], [9.128, 4.016, 10.634], [0.694, 10.246, 13.344], [10.028, 4.052, 14.483], [9.332, 7.099, 20.474], [1.85, 7.382, 19.963], [1.942, 0.268, 18.22], [6.87, 6.51, 19.621], [3.228, 3.847, 11.475], [7.427, 4.072, 18.693], [2.738, 4.55, 15.804], [10.047, 7.06, 16.467], [6.986, 1.344, 18.984], [4.059, 0.618, 19.37], [7.082, 4.444, 16.812], [6.613, 5.398, 14.458], [2.768, 8.017, 13.372], [3.196, 5.101, 17.89], [7.691, 7.029, 12.723]]}, "structure_after_r2SCAN": {"cell_angstrom": [10.5, 10.5, 30.0], "elements": "O O O O O Si Si O Si Si Si Si O O O O O O Si O O O Si O Si Si O Si Si O O O O O O Si O O O O Si O O O O Si Si Si O O O Si Si Si O O O O O O O Si O O O Si O O Si Si O O Hf Hf O Hf Hf O Hf O O O O O Hf O O O O Hf O O Hf Hf Hf Hf Hf O Hf O O Hf Hf O O O O O O O O Hf O O Hf O Hf O O O O O Hf O O Hf O O O O O Hf O O O O Hf O Hf O O O Hf O Po O O Po O Po O O O Po O O Po O O O Po Ta O O Ta O O O O", "tags": "1110001010101101001111000100110001011100111010110101001111011100011100002121211222111211111221211111222121112222222222212111111221222111211212221111111111111111111111111", "positions_angstrom": [[7.73, 0.28, 10.41], [1.305, 7.848, 9.93], [1.065, 8.044, 15.078], [3.056, 2.138, 5.451], [9.836, 2.84, 7.744], [6.588, 8.017, 8.701], [2.649, 8.068, 14.885], [6.633, 6.939, 7.497], [2.827, 8.212, 9.506], [5.746, 5.693, 7.009], [4.762, 3.193, 11.491], [9.728, 3.36, 6.19], [9.989, 9.59, 10.372], [6.793, 1.017, 12.794], [7.892, 8.933, 8.546], [4.672, 0.655, 14.339], [4.562, 0.267, 6.619], [6.863, 2.815, 7.684], [5.377, 5.293, 13.516], [0.85, 3.176, 12.008], [8.651, 9.787, 12.814], [6.58, 7.246, 10.112], [1.737, 2.535, 6.285], [1.404, 1.349, 7.361], [3.181, 6.99, 6.864], [0.541, 6.409, 10.073], [0.522, 5.616, 8.693], [4.098, 9.515, 7.485], [8.103, 0.577, 11.976], [5.138, 9.479, 12.405], [2.936, 9.624, 8.637], [5.341, 8.984, 8.374], [10.031, 4.957, 6.315], [9.177, 1.784, 12.024], [1.696, 6.51, 6.463], [10.089, 2.749, 11.075], [3.735, 8.085, 10.814], [3.482, 9.207, 15.681], [3.284, 7.019, 8.499], [5.412, 4.876, 8.37], [4.322, 10.576, 15.781], [0.311, 1.913, 9.869], [4.397, 4.456, 14.421], [1.871, 3.975, 7.054], [4.48, 1.701, 12.034], [6.883, 3.196, 6.089], [1.918, 4.383, 12.087], [5.253, 0.537, 12.87], [3.531, 8.483, 6.362], [1.857, 4.82, 13.636], [0.426, 2.668, 5.329], [4.242, 8.12, 12.341], [5.512, 3.273, 8.484], [0.095, 1.511, 8.317], [9.524, 6.816, 10.524], [5.788, 4.244, 12.28], [1.346, 5.629, 11.216], [1.134, 2.549, 18.289], [6.562, 4.777, 5.96], [3.654, 1.311, 16.61], [9.155, 6.741, 14.634], [8.765, 9.999, 9.399], [9.449, 0.382, 8.219], [4.343, 6.039, 6.284], [8.344, 2.953, 5.482], [7.603, 7.037, 14.261], [5.474, 2.96, 10.051], [4.956, 6.709, 12.794], [0.892, 5.282, 7.155], [4.426, 1.811, 6.242], [4.299, 2.592, 7.665], [5.72, 2.302, 5.394], [7.369, 2.175, 24.063], [0.517, 3.177, 20.272], [2.116, 1.032, 24.482], [0.356, 8.9, 20.387], [3.868, 2.182, 24.062], [5.622, 9.394, 20.828], [8.764, 0.604, 18.832], [2.113, 6.285, 24.49], [0.365, 3.435, 22.484], [9.116, 8.725, 24.432], [9.095, 1.288, 17.022], [5.904, 6.166, 17.063], [3.973, 2.589, 20.567], [5.62, 1.031, 24.486], [0.632, 5.381, 15.886], [6.012, 3.293, 16.512], [2.114, 4.591, 20.735], [7.262, 3.126, 20.418], [9.215, 2.143, 20.114], [0.363, 5.96, 22.676], [3.863, 7.435, 24.06], [6.275, 8.342, 17.297], [9.116, 10.093, 22.954], [5.242, 5.535, 19.028], [7.416, 8.541, 20.4], [5.807, 4.662, 20.796], [8.974, 5.845, 19.178], [8.598, 3.971, 15.695], [9.113, 6.283, 24.493], [0.365, 2.178, 24.063], [5.617, 10.096, 22.957], [2.022, 1.948, 20.623], [5.615, 6.287, 24.49], [1.278, 10.765, 16.32], [7.547, 9.393, 18.53], [2.199, 9.853, 20.8], [7.368, 0.71, 22.665], [5.615, 3.474, 24.437], [9.117, 3.47, 24.446], [2.115, 10.099, 22.954], [2.112, 8.726, 24.426], [0.365, 8.686, 22.473], [7.366, 7.432, 24.062], [0.365, 0.713, 22.668], [9.115, 4.842, 22.971], [7.375, 3.433, 22.484], [5.612, 8.728, 24.432], [3.307, 6.684, 15.402], [3.866, 8.687, 22.474], [8.607, 6.338, 17.164], [1.94, 5.907, 19.185], [4.647, 8.504, 18.365], [0.173, 10.243, 18.893], [5.34, 1.79, 17.822], [0.209, 4.829, 18.999], [7.37, 8.682, 22.476], [3.865, 5.96, 22.677], [0.554, 7.18, 17.97], [3.869, 0.713, 22.67], [5.616, 4.848, 22.968], [2.118, 3.473, 24.438], [5.756, 2.013, 21.102], [8.87, 4.64, 20.821], [0.446, 2.597, 15.056], [0.364, 7.434, 24.06], [3.996, 6.595, 20.051], [3.817, 8.613, 20.259], [9.114, 1.026, 24.484], [8.951, 9.942, 20.786], [7.368, 5.959, 22.676], [2.113, 4.846, 22.966], [3.868, 3.435, 22.48], [10.475, 8.98, 12.291], [4.677, 3.478, 18.837], [5.693, 10.343, 16.656], [7.812, 5.831, 11.011], [6.844, 8.068, 15.216], [10.085, 0.628, 15.429], [9.454, 9.073, 16.326], [9.21, 4.056, 10.736], [0.894, 10.487, 12.99], [10.164, 4.304, 14.44], [9.315, 7.475, 20.249], [1.817, 7.569, 20.2], [1.994, 0.772, 18.261], [6.859, 6.925, 19.34], [3.349, 3.98, 11.448], [7.429, 4.417, 18.545], [2.803, 4.787, 15.773], [10.148, 7.387, 16.334], [7.024, 1.663, 18.855], [4.119, 1.008, 19.215], [7.15, 4.719, 16.632], [6.745, 5.572, 14.43], [2.935, 8.255, 13.286], [3.276, 5.428, 17.776], [7.703, 7.103, 12.605]]}, "run_times": ["melt and quench of 2 cells with the learned potential PET-MAD, 64 runs (169 atoms): 2,143 to 4,948 s each on 4 vCPUs (AMD EPYC, Intel Xeon).", "r²SCAN relaxation, 128 runs (169 atoms): 543 to 2,041 s each on 16 vCPUs (AMD EPYC, Intel Xeon).", "HSE06 single point, 4 runs (169 atoms): 779 to 1,603 s each on 16 vCPUs (AMD EPYC)."]}